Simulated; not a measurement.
{"formula": "C12H12N2O4", "space_group": "Cc", "property": "electric field gradients and quadrupole couplings", "method": {"name": "r²SCAN+rVV10", "program": "dft", "known_error": "In our tests on 74 crystals, 83 quadrupole couplings of various elements lay typically 10% from the measured ones, and within 25% four times in five, though small ones can be far off."}, "notes": ["The gradients are for atoms at rest. Vzz is the tensor's principal value of largest size. A coupling is the size of eQVzz/h, for the isotope's tabulated quadrupole moment Q (Stone, IAEA, INDC(NDS)-0833, 2021). A site's number counts its element's sites in the structure's order.", "Our tests had no ²H, and no ¹⁴N in a molecule. Where water or a CH₃, NH₃ or NH₄ group turns, a measured coupling is an average, and can be far smaller.", "The remaining notes are on the crystal's structure and ground state.", "In a crystal of molecules, the gap in r²SCAN+rVV10 was typically 35 to 45% narrower than by G₀W₀ in our tests."], "caution": "Some of these results are doubtful; see the notes after them.", "structure": {"cell": {"a": 4.12, "b": 22.68, "c": 11.721, "beta": 97.48}, "sites": [["C", "4a", 0, 0.0608, 0], ["C", "4a", 0.0025, 0.2675, 0.3161], ["C", "4a", 0.0706, 0.157, 0.1079], ["C", "4a", 0.1458, 0.2899, 0.1284], ["C", "4a", 0.1517, 0.0979, 0.0995], ["C", "4a", 0.2179, 0.4243, 0.8799], ["C", "4a", 0.2019, 0.1891, 0.2042], ["C", "4a", 0.3645, 0.0716, 0.1876], ["C", "4a", 0.4106, 0.1631, 0.2919], ["C", "4a", 0.4088, 0.1765, 0.8339], ["C", "4a", 0.4226, 0.1334, 0.7451], ["C", "4a", 0.4941, 0.1037, 0.2835], ["H", "4a", 0.06, 0.3767, 0.0827], ["H", "4a", 0.2986, 0.4675, 0.8535], ["H", "4a", 0.2737, 0.0512, 0.8734], ["H", "4a", 0.3228, 0.1644, 0.9139], ["H", "4a", 0.3413, 0.4722, 0.5318], ["H", "4a", 0.3464, 0.4119, 0.4376], ["H", "4a", 0.4358, 0.3971, 0.9023], ["H", "4a", 0.4248, 0.0251, 0.1817], ["H", "4a", 0.4003, 0.3221, 0.5417], ["H", "4a", 0.4196, 0.0362, 0.4741], ["H", "4a", 0.4939, 0.2663, 0.8806], ["H", "4a", 0.5079, 0.1882, 0.3675], ["O", "4a", 0.0673, 0.4295, 0.9826], ["O", "4a", 0.238, 0.0303, 0.9448], ["O", "4a", 0.2634, 0.2761, 0.0416], ["O", "4a", 0.3392, 0.0811, 0.7494], ["N", "4a", 0.0427, 0.346, 0.1478], ["N", "4a", 0.1102, 0.2496, 0.2162]], "relaxed_in": "r²SCAN+rVV10", "starting_structure": "a measured one from the Crystallography Open Database"}, "values": {"sites": {"C1": {"Vzz_1e21_V_per_m2": 3.71, "asymmetry": 0.38}, "C2": {"Vzz_1e21_V_per_m2": -3.87, "asymmetry": 0.66}, "C3": {"Vzz_1e21_V_per_m2": 2.44, "asymmetry": 0.23}, "C4": {"Vzz_1e21_V_per_m2": 2.1, "asymmetry": 0.89}, "C5": {"Vzz_1e21_V_per_m2": 3.05, "asymmetry": 0.14}, "C6": {"Vzz_1e21_V_per_m2": 3.84, "asymmetry": 0.35}, "C7": {"Vzz_1e21_V_per_m2": -3.13, "asymmetry": 0.53}, "C8": {"Vzz_1e21_V_per_m2": 2.93, "asymmetry": 0.05}, "C9": {"Vzz_1e21_V_per_m2": 2.52, "asymmetry": 0.22}, "C10": {"Vzz_1e21_V_per_m2": 1.12, "asymmetry": 0.67}, "C11": {"Vzz_1e21_V_per_m2": 3.24, "asymmetry": 0.82}, "C12": {"Vzz_1e21_V_per_m2": 3.04, "asymmetry": 0.18}, "H1": {"Vzz_1e21_V_per_m2": 2.33, "asymmetry": 0.22, "isotope": "2H", "quadrupole_coupling_size_MHz": 0.161, "highest_NQR_line_MHz": 0.13}, "H2": {"Vzz_1e21_V_per_m2": 2.65, "asymmetry": 0.07, "isotope": "2H", "quadrupole_coupling_size_MHz": 0.183, "highest_NQR_line_MHz": 0.141}, "H3": {"Vzz_1e21_V_per_m2": 2.98, "asymmetry": 0.19, "isotope": "2H", "quadrupole_coupling_size_MHz": 0.206, "highest_NQR_line_MHz": 0.164}, "H4": {"Vzz_1e21_V_per_m2": 2.91, "asymmetry": 0.08, "isotope": "2H", "quadrupole_coupling_size_MHz": 0.201, "highest_NQR_line_MHz": 0.155}, "H5": {"Vzz_1e21_V_per_m2": 2.65, "asymmetry": 0.06, "isotope": "2H", "quadrupole_coupling_size_MHz": 0.183, "highest_NQR_line_MHz": 0.14}, "H6": {"Vzz_1e21_V_per_m2": 2.68, "asymmetry": 0.07, "isotope": "2H", "quadrupole_coupling_size_MHz": 0.185, "highest_NQR_line_MHz": 0.142}, "H7": {"Vzz_1e21_V_per_m2": 2.68, "asymmetry": 0.06, "isotope": "2H", "quadrupole_coupling_size_MHz": 0.185, "highest_NQR_line_MHz": 0.142}, "H8": {"Vzz_1e21_V_per_m2": 2.76, "asymmetry": 0.07, "isotope": "2H", "quadrupole_coupling_size_MHz": 0.191, "highest_NQR_line_MHz": 0.147}, "H9": {"Vzz_1e21_V_per_m2": 2.86, "asymmetry": 0.08, "isotope": "2H", "quadrupole_coupling_size_MHz": 0.198, "highest_NQR_line_MHz": 0.152}, "H10": {"Vzz_1e21_V_per_m2": 3.16, "asymmetry": 0.19, "isotope": "2H", "quadrupole_coupling_size_MHz": 0.218, "highest_NQR_line_MHz": 0.174}, "H11": {"Vzz_1e21_V_per_m2": 2.73, "asymmetry": 0.06, "isotope": "2H", "quadrupole_coupling_size_MHz": 0.189, "highest_NQR_line_MHz": 0.144}, "H12": {"Vzz_1e21_V_per_m2": 2.73, "asymmetry": 0.07, "isotope": "2H", "quadrupole_coupling_size_MHz": 0.189, "highest_NQR_line_MHz": 0.145}, "O1": {"Vzz_1e21_V_per_m2": -16.4, "asymmetry": 0.92, "isotope": "17O", "quadrupole_coupling_size_MHz": 10.1, "highest_NQR_line_MHz": 2.72}, "O2": {"Vzz_1e21_V_per_m2": -16.6, "asymmetry": 0.94, "isotope": "17O", "quadrupole_coupling_size_MHz": 10.3, "highest_NQR_line_MHz": 2.74}, "O3": {"Vzz_1e21_V_per_m2": -13.8, "asymmetry": 0.48, "isotope": "17O", "quadrupole_coupling_size_MHz": 8.52, "highest_NQR_line_MHz": 2.45}, "O4": {"Vzz_1e21_V_per_m2": -13.7, "asymmetry": 0.45, "isotope": "17O", "quadrupole_coupling_size_MHz": 8.47, "highest_NQR_line_MHz": 2.45}, "N1": {"Vzz_1e21_V_per_m2": -5.25, "asymmetry": 0.76, "Vzz_axis": "at 89° to the line to its nearest atom, an H", "isotope": "14N", "quadrupole_coupling_size_MHz": 2.59, "highest_NQR_line_MHz": 2.44}, "N2": {"Vzz_1e21_V_per_m2": -7.12, "asymmetry": 0.06, "Vzz_axis": "at 89° to its shortest bond (to C)", "isotope": "14N", "quadrupole_coupling_size_MHz": 3.52, "highest_NQR_line_MHz": 2.69}}}, "ground_state": {"method": "r²SCAN+rVV10", "program": "dft", "energy_above_hull_meV_per_atom": 196, "magnetic_order": "none"}, "notes_on_the_results": {"notes": ["By Löwdin's projections, N1's p orbital along the axis of Vzz holds 1.53 electrons, and the two across it 1.26 each on average; N2's p orbital along the axis of Vzz holds 1.53 electrons, and the two across it 1.19 each on average. These counts move charge from anions to cations, so they compare only between sites with like neighbours, and to about 0.03 electron. In our tests such counts followed large changes of a gradient, but not always those of about 10%.", "Where the asymmetry is near 1, Vzz's sign and axis say little.", "The remaining notes are on the crystal's structure and ground state.", "Its volume ends 6% smaller than in the measured structure from which it began. The calculation leaves out thermal and zero-point expansion."]}, "run_times": {"this_property": ["r²SCAN+rVV10 single point with electric field gradients (60 atoms, 81 k-points): 39 s on 16 vCPUs (Intel Xeon).", "r²SCAN+rVV10 single point (60 atoms, 81 k-points): 45 s on 16 vCPUs (Intel Xeon).", "Together these used 22 vCPU-minutes."]}}